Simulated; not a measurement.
{"series": "Sharp joins of Cu and RuAl", "what_changes": "their faces or their orientation, and with those the strains of the match", "about": "These values are gathered from the members' own records, and the series may have further members that aren't given here. A pair of members is compared in the methods that have both. The methods disagree on it if two put it in opposite orders, each by more than any stated margin, and it's otherwise too close to tell if one is within that margin. Signs are counted likewise. A percentage is null where the mean size is within the margin. Agreement between methods doesn't show that they're right.", "quantities": [{"quantity": "the specific resistance at 300 K, in fΩ m²", "methods_and_checks": ["Landauer transmission at zero bias between perfect leads, by plane-wave DFT, with every method on one structure. The value is 1/G − (1/G₁ + 1/G₂)/2, where G₁ and G₂ are the ballistic conductances of the two leads alone. This method missed its lab check. On sharp joins of 27 pairs of elemental metals, the main method differed from the resistances measured in cold, mostly sputtered multilayers by a factor of 1.8 on average, with 16 too high, and several off by over threefold. A magnet counted by a quarter of the sum of its two spins' resistances. Without the 4 pairs that mix most in those samples the mean factor was 1.6. Where two pairs' measurements differ by over 75%, it ordered them rightly 83% of the time. Through a layer of h-BN it was many orders of magnitude under the one measurement, whose transferred sheet may not have been in clean contact. We found no usable measurement for a conducting liner, a residue or a compound's join."], "members": [{"member": "Cu(001) | Al-terminated RuAl(001)", "note": "13:10 cells of Cu:RuAl, with their closest rows 15° apart and strains of up to 1.7%. Other forms, in r²SCAN: 1.15 (0.02 J/m² higher).", "r²SCAN": 1.07, "PBEsol": 1.06, "LAK": 1.1}, {"member": "Cu(001) | Ru-terminated RuAl(001)", "note": "13:10 cells of Cu:RuAl, with their closest rows 15° apart and strains of up to 1.7%. The given form has 4 atoms added to the lower Cu's perfect face and 10 atoms added to the upper RuAl's perfect face. That takes diffusion, so a real interface needn't reach it. The upper RuAl is Ru-terminated as cut and when bare, but here its first layer is 5 Al + 5 Ru. r²SCAN's resistance is with spin, and with moments of up to 0.6 μB at or near the join. Without spin the same structure has 1.75 fΩ m² (1% more). PBEsol and LDA lost those moments, which may be an artefact of r²SCAN, so the value without spin is the one to compare across methods. In PBEsol and LDA: some or all of the moments that the run started with faded. The largest moment between the leads is 0.6 μB in r²SCAN, 0.0 μB in PBEsol and 0.0 μB in LDA. Other forms, in r²SCAN: 1.78 (0.01 J/m² higher).", "r²SCAN": 1.73, "PBEsol": 1.69, "LDA": 1.67}, {"member": "Cu(111) | RuAl(110)", "note": "18:8 cells of Cu:RuAl, with their closest rows 0° apart and strains of up to 1.3%. r²SCAN's resistance is with spin, and with moments of up to 0.3 μB at or near the join. Without spin the same structure has 1.02 fΩ m² (4% less). PBEsol and LDA lost those moments, which may be an artefact of r²SCAN, so the value without spin is the one to compare across methods. In PBEsol and LDA: some or all of the moments that the run started with faded. The largest moment between the leads is 0.3 μB in r²SCAN, 0.0 μB in PBEsol and 0.0 μB in LDA. Other forms, in r²SCAN: 1.15 (0.01 J/m² higher).", "r²SCAN": 1.05, "PBEsol": 1.0, "LDA": 0.997}, {"member": "Cu(111) | RuAl(110), in a second orientation", "note": "12:5 cells of Cu:RuAl, with their closest rows 5° apart and strains of up to 1.9%. r²SCAN's resistance is with spin, and with moments of up to 0.2 μB at or near the join. Without spin the same structure has 0.984 fΩ m² (5% less). PBEsol and LDA lost those moments, which may be an artefact of r²SCAN, so the value without spin is the one to compare across methods. In PBEsol and LDA: some or all of the moments that the run started with faded. The largest moment between the leads is 0.2 μB in r²SCAN, 0.0 μB in PBEsol and 0.0 μB in LDA. Other forms, in r²SCAN: 1.07 (0.01 J/m² higher).", "r²SCAN": 1.04, "PBEsol": 0.98, "LDA": 0.974}], "agreement": {"margin": 0.02, "all methods": {"on_each_member's_sign": {"agree": 4, "disagree": 0}, "on_each_pair's_order": {"agree": 4, "disagree": 0, "too_close_to_tell": 2}}, "PBEsol against r²SCAN": {"on_each_member's_sign": {"agree": 4, "disagree": 0}, "on_each_pair's_order": {"agree": 4, "disagree": 0, "too_close_to_tell": 2}, "mean_difference": -0.04, "mean_absolute_difference_as_percent_of_the_mean_size": 3.3, "mean_absolute_difference_in_changes_between_members_as_percent_of_their_mean_size": 7.7}, "LDA against r²SCAN": {"on_each_member's_sign": {"agree": 3, "disagree": 0}, "on_each_pair's_order": {"agree": 2, "disagree": 0, "too_close_to_tell": 1}, "mean_difference": -0.0597, "mean_absolute_difference_as_percent_of_the_mean_size": 4.7, "mean_absolute_difference_in_changes_between_members_as_percent_of_their_mean_size": 1.9}}}, {"quantity": "the work of adhesion (the least, where several interfaces were parted), in J/m²", "methods_and_checks": ["Plane-wave DFT, at 0 K, with the other methods as single points. Works of adhesion missed our lab check, on 12 similar pairs, nearly all with Cu. Clean cells at 0 K differed from the measurements, most of which were made hot, by 99% of their size on average (10 too high)."], "members": [{"member": "Cu(001) | Al-terminated RuAl(001)", "note": "13:10 cells of Cu:RuAl, with their closest rows 15° apart and strains of up to 1.7%.", "r²SCAN": 2.3, "PBEsol": 2.51, "RPBE": 1.79}, {"member": "Cu(001) | Ru-terminated RuAl(001)", "note": "13:10 cells of Cu:RuAl, with their closest rows 15° apart and strains of up to 1.7%. The given form has 4 atoms added to the lower Cu's perfect face and 10 atoms added to the upper RuAl's perfect face. That takes diffusion, so a real interface needn't reach it. The upper RuAl is Ru-terminated as cut and when bare, but here its first layer is 5 Al + 5 Ru.", "r²SCAN": 3.7, "PBEsol": 4.2, "RPBE": 2.96}, {"member": "Cu(111) | RuAl(110)", "note": "18:8 cells of Cu:RuAl, with their closest rows 0° apart and strains of up to 1.3%.", "r²SCAN": 3.15, "PBEsol": 3.33, "RPBE": 2.43}, {"member": "Cu(111) | RuAl(110), in a second orientation", "note": "12:5 cells of Cu:RuAl, with their closest rows 5° apart and strains of up to 1.9%.", "r²SCAN": 3.29, "PBEsol": 3.5, "RPBE": 2.57}], "agreement": {"margin": 0.05, "all methods": {"on_each_member's_sign": {"agree": 4, "disagree": 0}, "on_each_pair's_order": {"agree": 6, "disagree": 0}}, "PBEsol against r²SCAN": {"on_each_member's_sign": {"agree": 4, "disagree": 0}, "on_each_pair's_order": {"agree": 6, "disagree": 0}, "mean_difference": 0.275, "mean_absolute_difference_as_percent_of_the_mean_size": 8.8, "mean_absolute_difference_in_changes_between_members_as_percent_of_their_mean_size": 22.1}, "RPBE against r²SCAN": {"on_each_member's_sign": {"agree": 4, "disagree": 0}, "on_each_pair's_order": {"agree": 6, "disagree": 0}, "mean_difference": -0.672, "mean_absolute_difference_as_percent_of_the_mean_size": 21.6, "mean_absolute_difference_in_changes_between_members_as_percent_of_their_mean_size": 15.9}}}]}